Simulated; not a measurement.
{"formula": "Ga4SnS7", "space_group": "Pc", "property": "the band gap in LAK, TASK, mTASK or HLE17, semilocal stand-ins for a hybrid", "method": {"name": "a meta-GGA made for gaps, starting from the crystal as relaxed in r²SCAN", "program": "VASP 6.6.1", "settings": {"functional": "mTASK"}, "run_in": "mTASK", "in_general": "Each meta-GGA is self-consistent on the ground state's structure and magnetic order, without spin–orbit coupling. Against measured gaps, our mean signed errors for s–p semiconductors and for insulators over 4.5 eV were: TASK +0.1 and −0.5 eV, mTASK +0.4 and +0.5, LAK −0.2 and −2.4, HLE17 −0.3 and −1.7, and r²SCAN −0.6 and −2.5. All were low for oxides with empty d shells, and TASK averaged −0.7 in oxides and fluorides. VASP gives the levels, and our own scripts find the band edges. Any check in GPAW calls Libxc through a wrapper of our own for LAK and HLE17, and makes some of its PAW files afresh."}, "values": {"band_gap_in_mTASK_in_eV": 3.7, "excess_of_the_least_direct_gap_over_the_band_gap_in_mTASK_in_eV": 0.14}, "structure": {"cell": {"a": 7.31, "b": 6.42, "c": 12.515, "beta": 106.36}, "sites": [["Ga", "2a", 0, 0.0605, 0], ["Ga", "2a", 0.2491, 0.4251, 0.508], ["Ga", "2a", 0.3703, 0.2469, 0.2424], ["Ga", "2a", 0.5044, 0.0726, 0.0022], ["Sn", "2a", 0.8489, 0.3677, 0.1984], ["S", "2a", 0.0916, 0.0642, 0.1915], ["S", "2a", 0.2163, 0.2435, 0.9294], ["S", "2a", 0.3629, 0.4198, 0.6924], ["S", "2a", 0.4771, 0.2628, 0.4367], ["S", "2a", 0.6029, 0.0608, 0.1935], ["S", "2a", 0.7325, 0.2586, 0.9565], ["S", "2a", 0.9626, 0.2702, 0.4358]], "relaxed_in": "r²SCAN", "starting_structure": "a measured one from the Crystallography Open Database"}, "notes_on_the_results": {"notes": ["Band gap in mTASK, by VASP, on the structure that r²SCAN gave: 3.70 eV, indirect, from the zone-boundary point k = (0.5, 0, 0) to Γ. The least direct gap is 3.84 eV, at Γ. Here k is in the reciprocal axes of the conventional cell.", "Band gap in r²SCAN itself, by our DFT code in the ground state: 2.70 eV, indirect, from the zone-boundary point k = (0.5, 0, 0) to Γ."]}, "run_times": {"this_calculation": ["VASP, mTASK ground state and band-edge search (24 atoms, 24 k-points): 28 min on 16 vCPUs (Intel Xeon)."]}}